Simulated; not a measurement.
{"formula": "Cs4Pu3O10", "space_group": "P-1", "property": "orbital make-up of the electronic states", "method": {"name": "r²SCAN+U (U = 1 eV on Pu), with Löwdin's projections of the states", "program": "dft", "known_error": "We haven't tested it with a U on an f shell, and without a U another choice of orbitals often changes a share by 10 to 60% of itself, and typically moves a centre by 0.1 eV, or by 0.3 for an early metal's d and 0.7 for a metal's p."}, "notes": ["The DFT code projects the states on free atoms' orbitals, made orthogonal by Löwdin's method, and our own script averages over energy, so counts and shares are approximate.", "A shell's centre is the mean energy of the middle 80% of its filled states, over all its element's atoms, and its marks are the means around their 10% and 90% points. Its count includes its share of the bonds, so a formally empty shell has one too.", "What a shell has below the lowest energy that is counted, as in the 2s bands of N, O and F, is left out, so its count can be short.", "Energies are from the valence-band top, and states are counted down to −12 eV, or −17 for Cs 5p. A shell may have gaps between its marks, so its centre is a mean and needn't be a level. Weight in a distant band can pull a mark far out, and the centre too.", "The U lowers the filled states of the shell that it acts on and raises the empty ones, so these figures depend on its size.", "In reality the 5f states of Pu are much changed by spin–orbit coupling and by correlation, which are left out, so their figures are only a rough guide.", "The shares of the highest filled and the lowest empty state are means over any states that are degenerate with them. Those within 0.3 eV can differ, since a flatter band nearby can outweigh that state.", "The rest of the states lies in shells that aren't named, such as most elements' outer s, or in no orbital, as between the atoms. Most metals' empty p shells aren't projected on, so their neighbours' counts and shares take in part of that weight.", "The empty d shell of Cs isn't projected on, so the other atoms' shares take in part of that weight.", "The d shell of Pu is wide enough to take in part of the neighbours' states, so its weight in the filled states can be too high.", "These states are calculated without spin–orbit coupling, which would split Cs 5p.", "The remaining notes are on the crystal's structure and ground state.", "The crystal's structure is within 0.1 Å of space group Cmce.", "The ground state's band edges weren't searched for again with spin–orbit coupling, so its gap with that may be too wide. The ground state's two gaps alone don't show whether spin–orbit coupling has inverted the bands.", "With spin–orbit coupling a gap in r²SCAN+U is usually too narrow, unless the bands are inverted, so it needn't be nearer the real one than the gap without.", "r²SCAN+U can choose the wrong magnetic order, or give one to a crystal that really has none."], "caution": "The crystal's structure or ground state is in some doubt; see the notes after the results.", "structure": {"cell": {"a": 6.227, "b": 6.228, "c": 16.605, "alpha": 100.67, "beta": 90.09, "gamma": 90}, "sites": [["Cs", "2i", 0.0003, 0.4321, 0.8638], ["Cs", "2i", 0.0009, 0.2934, 0.5874], ["Cs", "2i", 0.4992, 0.0679, 0.1362], ["Cs", "2i", 0.4998, 0.7935, 0.5874], ["Pu", "1a", 0, 0, 0], ["Pu", "1e", 0.5, 0.5, 0], ["Pu", "2i", 0.0012, 0.8636, 0.7279], ["Pu", "2i", 0.4993, 0.6361, 0.272], ["O", "2i", 0, 0.0752, 0.1532], ["O", "2i", 0.0016, 0.8037, 0.6117], ["O", "2i", 0.2312, 0.9045, 0.2746], ["O", "2i", 0.2331, 0.6275, 0.7242], ["O", "2i", 0.2407, 0.2421, 0.0005], ["O", "2i", 0.2592, 0.7414, 0.9991], ["O", "2i", 0.2671, 0.4043, 0.2746], ["O", "2i", 0.2687, 0.1279, 0.7244], ["O", "2i", 0.4974, 0.5739, 0.153], ["O", "2i", 0.4992, 0.3033, 0.6117]], "relaxed_in": "r²SCAN+U (U = 1 eV on Pu)", "starting_structure": "a guess, made by putting other elements into a known structure and scaling its cell"}, "values": {"filled_shells": {"Cs 5p": {"electrons_per_atom": 5.9, "centre_eV": -7.71, "lower_mark_eV": -8.5, "upper_mark_eV": -5.8}, "Pu 6d": {"electrons_per_atom": 1.6, "centre_eV": -4.03, "lower_mark_eV": -7.4, "upper_mark_eV": -2.3}, "Pu 5f": {"electrons_per_atom": 4.8, "centre_eV": -2.28, "lower_mark_eV": -3.7, "upper_mark_eV": -0.6}, "O 2p": {"electrons_per_atom": 4.7, "centre_eV": -2.92, "lower_mark_eV": -4.5, "upper_mark_eV": -1.4}}, "shares_within_0.3_eV_of_the_valence_band_top_percent": {"Pu 5f": 60, "O 2p": 35, "Pu 6d": 1, "the rest": 4}, "shares_within_0.3_eV_of_the_conduction_band_bottom_percent": {"Pu 5f": 81, "O 2p": 15, "Pu 6d": 1, "the rest": 4}, "shares_of_the_highest_filled_state_percent": {"Pu 5f": 60, "O 2p": 36, "the rest": 4}, "shares_of_the_lowest_empty_state_percent": {"Pu 5f": 90, "O 2p": 7, "the rest": 3}, "other_spins_edge_below_the_valence_band_top_eV": 0.99, "other_spins_edge_above_the_conduction_band_bottom_eV": 0.57, "top_and_bottom_have_opposite_spins": false}, "ground_state": {"method": "r²SCAN+U", "program": "dft", "energy_above_hull_meV_per_atom": 82, "magnetic_order": "ferromagnetic", "kind_of_order_is_decided_in_this_method": false}, "notes_on_the_results": {"notes": ["The highest energy at which Cs 5p holds most of the states is −6.89 eV, and the next band begins 1.65 eV above that.", "The remaining notes are on the crystal's structure and ground state.", "The crystal's relaxation began in space group I4/mmm with 17 atoms in the primitive cell, and didn't keep that symmetry.", "The ground state's moments on plutonium are the spins alone, without the orbital moments that spin–orbit coupling brings. The real moments on plutonium, and their order, may be quite different, or they may vanish.", "The magnetic order is undecided, since the lowest states are too close to rank with confidence.", "The gap depends on the order: in r²SCAN+U and on the same k-points, another state, with opposed spins and no net moment, has a gap that is 0.33 eV wider.", "The electrons with a U may settle in several states, and this is the lowest that a search found in this cell. An order of f orbitals can distort a crystal far more here than it really does."]}, "run_times": {"this_property": ["r²SCAN+U single point with density of states (34 atoms, 75 k-points, 324-point k-mesh for the density of states, spin-polarised): 6.0 min on 16 vCPUs (AMD EPYC)."]}}